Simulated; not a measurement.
{"formula": "In(SH)S", "space_group": "Pmn2_1", "property": "spin–orbit splittings at the band edges", "method": {"name": "r²SCAN with spin–orbit coupling", "program": "dft", "known_error": "In our tests on 11 semiconductors with no atom heavier than tellurium, r²SCAN's split-off energies were typically 5% under the measured ones (in Carrier and Wei, arXiv:cond-mat/0403409), while its gaps are usually too narrow, and its spin splittings have had only one test against measurement (Sakano et al., arXiv:1205.3005)."}, "notes": ["The bands, and so the gap, were made self-consistent with spin–orbit coupling, with no atom moved.", "Coordinates of k are in the reciprocal axes of the conventional cell.", "The remaining notes are on the crystal's structure and ground state.", "The gap in r²SCAN is typically 20 to 30% too narrow, by our tests."], "values": {"r²SCAN_gap_without_the_coupling_eV": 1.45, "r²SCAN_gap_with_the_coupling_eV": 1.44, "valence_top_at": "near k = (0.06, 0.5, 0)", "conduction_bottom_at": "Γ", "valence_spin_splitting_meV": 20, "conduction_spin_splitting_meV": 0, "conduction_spin_splitting_coefficient_α_eV_Å": "under 0.05"}, "structure": {"cell": {"a": 3.879, "b": 5.805, "c": 6.55}, "sites": [["In", "2a", 0, 0.2183, 0], ["H", "2a", 0, 0.3325, 0.4656], ["S", "2a", 0, 0.0083, 0.6477], ["S", "2a", 0, 0.5163, 0.3323]], "relaxed_in": "r²SCAN", "starting_structure": "a calculated one, made by putting other elements into a structure from the Materials Project or the Crystallography Open Database and relaxing it with the learned potential PET-OMat"}, "ground_state": {"method": "r²SCAN", "program": "dft", "energy_above_hull_meV_per_atom": 18, "magnetic_order": "none"}, "notes_on_the_results": {"notes": ["Without the coupling, neither edge is a threefold level that lies clear of the other bands, so no split-off energy is given.", "Spins at the valence edge: the band's two branches lie 20 meV apart. The edge lies 0.101 Å⁻¹ from the zone-boundary point k = (0, 0.5, 0), where time reversal makes them meet, and 15 meV higher than the band there. The mean of the two branches is higher at the edge too, and without the coupling the edge already lies 0.09 Å⁻¹ from that point. So it has been moved by something besides the splitting, and no linear coefficient describes it. Close to that point the band's branches part by 2αk, with α of 0.15 eV Å along [1 0 0] and next to nothing across it, which doesn't count as the edge's.", "Spins at the conduction edge: the band's two branches lie within 1 meV of each other. Near Γ they have no splitting that is linear in k, or one with a coefficient under 0.05 eV Å. The fit gives about 0.023, which is too small to be resolved here."]}, "run_times": {"this_property": ["r²SCAN+SOC single point with band energies (8 atoms, 60 k-points, with a search for the band edges over many further k-points): 11 s on 16 vCPUs (Intel Xeon)."]}}